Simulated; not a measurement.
{"formula": "K2Pd(OH)6", "space_group": "R-3", "property": "effective masses", "method": {"name": "r²SCAN without spin–orbit coupling or phonons, as the bare bands' conductivity masses, averaged over each edge's carriers at 300 K", "program": "The DFT code and BoltzTraP2 26.3.1"}, "notes": ["A carrier's mass is the harmonic mean over directions.", "The distance to the next band is the least at one k-point, among the states within 0.1 eV of the edge.", "Coordinates of k are in the reciprocal axes of the conventional cell.", "The remaining notes are on the crystal's structure and ground state.", "In our tests on compounds of Rh, Ir, Pd, Pt or Au with oxygen or a halogen, the gap in r²SCAN was typically 30 to 50% narrower than HSE06's, which may itself be too wide."], "caution": "Some of these results are doubtful; see the notes after them.", "structure": {"cell": {"a": 6.396, "c": 12.611}, "sites": [["K", "6c", 0, 0, 0.2872], ["Pd", "3a", 0, 0, 0], ["O", "18f", 0.0459, 0.4623, 0.7583], ["H", "18f", 0.0194, 0.5763, 0.7995]], "relaxed_in": "r²SCAN", "starting_structure": "a calculated one, made by putting other elements into a structure from the Materials Project or the Crystallography Open Database and relaxing it with the learned potential PET-OMat"}, "values": {"electron_mass_mₑ": 1.2, "electron_masses_by_direction_mₑ": {"in the ab plane": 1.4, "along c": 0.98}, "electron_density_of_states_mass_mₑ": 2.5, "effective_density_of_conduction_states_at_300_K_per_cm3": 1e+20, "conduction_bottom_at": "zone-boundary point k = (0, 0.5, 1)", "distance_to_the_next_conduction_band_eV": 0.66, "hole_mass_mₑ": 6.2, "hole_masses_by_direction_mₑ": {"in the ab plane": 6.5, "along c": 5.6}, "hole_density_of_states_mass_mₑ": 15, "effective_density_of_valence_states_at_300_K_per_cm3": 1.5e+21, "valence_top_at": "zone-boundary point k = (0, 0.5, 1)", "distance_to_the_next_valence_band_eV": 0.07}, "ground_state": {"method": "r²SCAN", "program": "dft", "energy_above_hull_meV_per_atom": 0, "magnetic_order": "none"}, "notes_on_the_results": {"on_the_method": {"known_error": "We have no test on bands as narrow as its holes', whose masses depend strongly on the functional, and whose real carriers often hop as small polarons."}}, "run_times": {"this_property": ["r²SCAN single point with band energies (15 atoms, 4×4×4 k-mesh, bands at 70 k-points): 9 s on 4 vCPUs (AMD EPYC).", "r²SCAN single point with band energies, 4 runs (15 atoms, 4×4×4 k-mesh): from 6 s (bands at 231 k-points) to 10 s (bands at 320 k-points) on 16 vCPUs (AMD EPYC), summing to 30 s.", "BoltzTraP2, band interpolation and Boltzmann transport (15 atoms, 5 bands, 562 irreducible k-points): 9 s on 4 vCPUs (Intel Xeon).", "Together these used 9.2 vCPU-minutes."]}}